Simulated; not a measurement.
{"formula": "Ba3CrS5", "space_group": "P6_3/mcm", "property": "magnetic ground state among collinear orders", "method": {"name": "r²SCAN", "program": "dft", "known_error": "On metals of V to Ni other than oxides and halides in our tests, it told rightly whether a magnet has a net moment or is an antiferromagnet in 82 of 96, made strong magnets' net moments 14% too large on average, and gave moments to 13 of 22 that have no magnetic order."}, "notes": ["The moments are spins alone, and a site's is that within a sphere whose radius is about 0.4 of its atom's shortest bond.", "A label such as S1 counts that element's sites, in the structure's order.", "The polarisation is averaged over about 0.1 eV.", "Moments that are too large can reverse the polarisation's sign, as they do in iron.", "In our tests r²SCAN made most magnetic metals' net moments too large, a few by over half. A weak moment can be several times too large, and even a large one may not be real.", "Without a U, r²SCAN can turn an insulating sulfide or selenide with moments into a metal, as r²SCAN did GaV₄S₈ in our tests, though most such metals had no gap in HSE06 either."], "caution": "Some of these results are doubtful; see the notes after them.", "structure": {"cell": {"a": 9.224, "c": 6.1}, "sites": [["Ba", "6g", 0.3813, 0, 0.25], ["Cr", "2b", 0, 0, 0], ["S", "4d", "1/3", "2/3", 0], ["S", "6g", 0.7898, 0, 0.25]], "relaxed_in": "r²SCAN", "starting_structure": "a measured one from the Crystallography Open Database"}, "values": {"magnetic_order": "ferrimagnetic", "kind_of_order_is_decided_in_this_method": false, "net_moment_μB_per_formula_unit": 0.25, "magnetisation_T": 0.013, "site_moments_μB": {"Cr": [2.72, -2.72], "S1": 0.11}, "spin_polarisation_at_fermi_level_percent": 3, "list_of_orders": [{"order": "the ground state's order (spins opposed in all of the Cr–Cr pairs at 3.06 Å and none at 9.22 Å)", "energy_meV_per_magnetic_atom": -45}, {"order": "spins opposed in all of the Cr–Cr pairs at 3.06 Å and 2/3 at 9.22 Å", "energy_meV_per_magnetic_atom": -45}, {"order": "spins opposed in half of the Cr–Cr pairs at 3.06 Å and none at 9.22 Å", "energy_meV_per_magnetic_atom": -36}, {"order": "spins opposed in half of the Cr–Cr pairs at 3.06 Å and 2/3 at 9.22 Å", "energy_meV_per_magnetic_atom": -35}, {"order": "parallel spins", "energy_meV_per_magnetic_atom": 0}]}, "ground_state": {"method": "r²SCAN", "program": "dft", "energy_above_hull_meV_per_atom": 73}, "notes_on_the_results": {"notes": ["Another order lies about as low in the rougher runs, and the net moment is small, so the kind of order isn't decided.", "By their coarse meshes of k-points, the list's energies can be several meV off.", "The crystal's relaxation began in space group P6_3cm with 18 atoms in the primitive cell, and ended within 0.03 Å of the higher symmetry of space group P6_3/mcm.", "Spins are opposed in all of the Cr–Cr pairs at 3.05 Å.", "This is the lowest state found from seven collinear starts. The list's distances and energies, per Cr, are from rougher runs with fewer k-points, on the structure relaxed from parallel spins. With the two compared states relaxed and with the full k-points, this state lies 49 meV per Cr below parallel spins. The list leaves out further states, from +0.5 up."]}}